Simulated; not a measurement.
{"formula": "Pd12CuIn3", "space_group": "P4/mmm", "property": "orbital make-up of the electronic states", "method": {"name": "r²SCAN, with Löwdin's projections of the states", "program": "our DFT code", "known_error": "In our tests on 61 crystals, our DFT code and VASP agreed within 0.05 eV on a centre and 1 point on a share nine times in ten, but another choice of orbitals often changes a share by 10 to 60% of itself, and typically moves a centre by 0.1 eV, or by 0.3 for an early metal's d and 0.7 for a metal's p."}, "notes": ["Our DFT code projects the states on free atoms' orbitals, made orthogonal by Löwdin's method, and our own script averages over energy, so counts and shares are approximate.", "A shell's centre is the mean energy of the middle 80% of its filled states, over all its element's atoms, and its marks are the means around their 10% and 90% points. Its count includes its share of the bonds, so a formally empty shell has one too.", "Energies are from the Fermi level, and states are counted down to −12 eV, or −17 for In 5s and In 5p. A shell may have gaps between its marks, so its centre is a mean and needn't be a level. Weight in a distant band can pull a mark far out, and the centre too.", "Densities of states are of both spins, and are converged to about 5%, except beside narrow peaks and in dips. Those at the Fermi level are averaged over about 0.1 eV, so beside a steep edge they take in its tail.", "The rest of the states lies in shells that aren't named, such as most elements' outer s, or in no orbital, as between the atoms. Most metals' empty p shells aren't projected on, so their neighbours' counts and shares take in part of that weight.", "These states are calculated without spin–orbit coupling, which would split In 5p."], "structure": {"cell": {"a": 4.002, "c": 15.508}, "sites": [["Pd", "1a", 0, 0, 0], ["Pd", "1b", 0, 0, 0.5], ["Pd", "2g", 0, 0, 0.2424], ["Pd", "4i", 0, 0.5, 0.1163], ["Pd", "4i", 0, 0.5, 0.3712], ["Cu", "1c", 0.5, 0.5, 0], ["In", "1d", 0.5, 0.5, 0.5], ["In", "2h", 0.5, 0.5, 0.244]], "relaxed_in": "r²SCAN", "starting_structure": "a calculated one from the Alexandria database"}, "values": {"filled_shells": {"Pd 4d": {"electrons_per_atom": 9.4, "centre_eV": -2.55, "lower_mark_eV": -4.4, "upper_mark_eV": -0.8}, "Cu 3d": {"electrons_per_atom": 9.7, "centre_eV": -2.27, "lower_mark_eV": -3.8, "upper_mark_eV": -1.0}, "In 5s": {"electrons_per_atom": 1.1, "centre_eV": -6.14, "lower_mark_eV": -7.8, "upper_mark_eV": -0.9}, "In 5p": {"electrons_per_atom": 1.9, "centre_eV": -3.67, "lower_mark_eV": -5.7, "upper_mark_eV": -1.2}}, "states_at_the_fermi_level_per_eV_per_atom": 0.67, "mean_states_per_eV_per_atom_in_ranges_from_the_fermi_level": {"−1.5 to 0 eV": 1.41, "−0.3 to 0 eV": 0.93, "0 to 0.3 eV": 0.59, "0 to 1.5 eV": 0.3}, "shares_at_the_fermi_level_percent": {"Pd 4d": 78, "In 5p": 4, "In 5s": 4, "Cu 3d": 2, "the rest": 12}, "states_at_the_fermi_level_per_eV_per_atom_of_its_element": {"Pd 4d": 0.7, "Cu 3d": 0.19, "In 5s": 0.15, "In 5p": 0.16}}, "ground_state": {"method": "r²SCAN", "program": "our DFT code", "energy_above_hull_meV_per_atom": 34, "magnetic_order": "none"}, "notes_on_the_results": {"notes": ["Within 1.5 eV of the Fermi level the density of states, per eV and atom and averaged over about 0.1 eV, is highest (2.49) at the lower end of that range. Within 1.5 eV of the Fermi level it is lowest (0.19) at +0.95 eV."]}, "run_times": {"this_property": ["Our DFT code, r²SCAN single point with density of states (16 atoms, 243 k-points, 1,280-point k-mesh for the density of states): 71 s on 16 vCPUs (Intel Xeon)."]}}